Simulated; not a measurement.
{"formula": "Sr3OTe2", "space_group": "C2/c", "property": "Bader charges", "method": {"name": "r²SCAN+rVV10, with Bader's analysis of the density", "program": "our DFT code", "known_error": "In our tests on over 100 crystals, our DFT code's and VASP's mean charges of an element differed by 0.01 e in the median, and by about 0.3 e at most, in perchlorates, where our DFT code's match a calculation with all the electrons."}, "notes": ["A Bader charge is not an oxidation state: in a salt it's usually smaller, and in an alloy it also counts how the atoms share the space.", "Our own script averages the atoms' charges, and gives any maximum of the density on a bond between two like atoms of a non-metal or metalloid to those atoms.", "The values leave out spin–orbit coupling.", "The remaining notes are on the crystal's structure and ground state.", "The gap in r²SCAN+rVV10 is typically 20 to 30% too narrow, by our tests.", "With spin–orbit coupling a gap in r²SCAN+rVV10 is usually too narrow, so it needn't be nearer the real one than the gap without."], "caution": "The crystal's structure or ground state is in some doubt; see the notes after the results.", "values": {"mean_charges_e": {"Sr": 1.5, "O": -1.51, "Te": -1.49}, "mean_basin_volumes_Å3": {"Sr": 20.3, "O": 19.2, "Te": 54.5}}, "structure": {"cell": {"a": 6.952, "b": 13.97, "c": 15.611, "beta": 93.66}, "sites": [["Sr", "4e", 0, 0, 0.25], ["Sr", "4e", 0, 0.4097, 0.25], ["Sr", "8f", 0.1991, 0.3351, 0.8656], ["Sr", "8f", 0.2405, 0.0954, 0.5403], ["O", "8f", 0.228, 0.4998, 0.836], ["Te", "8f", 0.2202, 0.2024, 0.3452], ["Te", "8f", 0.243, 0.1044, 0.9266]], "relaxed_in": "r²SCAN+rVV10", "starting_structure": "a calculated one from the Alexandria database"}, "ground_state": {"method": "r²SCAN+rVV10", "program": "our DFT code", "energy_above_hull_meV_per_atom": 53, "magnetic_order": "none"}, "notes_on_the_results": {"notes": ["The remaining notes are on the crystal's structure and ground state.", "The ground state's band edges weren't searched for again with spin–orbit coupling, so its gap with that may be too wide."]}, "run_times": {"this_property": ["Our DFT code, r²SCAN+rVV10 single point with Bader charges (24 atoms, 75 k-points): 37 s on 16 vCPUs (AMD EPYC)."]}}